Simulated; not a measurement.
{"step": "cyclo[C(CH3)(NCH3)N(CH3)SiH]* → SiHC(CH3)(NCH3)2*", "face": "Co(0001)", "about": "Part of a network of reactions for the thermal atomic layer deposition of Co on itself. The slab was cut from the crystal at rev-vdW-DF2's lattice (a = 2.478, c = 4.003 Å), and is 6.0 Å thick, with its lowest 50% of atoms held. It's a magnet in rev-vdW-DF2, with up to 1.7 μB on an atom, and the learned potentials that proposed its structures take no spin. In rev-vdW-DF2's tests of this slab with Cl, CO and an adatom, a finer k-mesh than the energies' moved an energy of adsorption by up to 0.02 eV (1.2%), a wider cell (where the site was the same) by 0.01 eV (0.7%), and more held layers by 0.02 eV (0.9%), where the percentages are of those energies' mean size. r²SCAN+rVV10 makes the clean slab a stronger magnet than rev-vdW-DF2 does (1.80 μB an atom against 1.67), and can stand apart on it: counted from CH₄ and H₂, it puts a C atom 0.67 eV higher, against at most 0.13 on the pure metals without spin.", "method": "Plane-wave PAW DFT in our DFT code. rev-vdW-DF2 made the structures and vibrations, from starts that learned potentials proposed, and r²SCAN+rVV10, optB88-vdW and RPBE are single points on those structures. optB88-vdW is close kin to rev-vdW-DF2, so their agreement shows little, and RPBE has no dispersion, so it binds large fragments too weakly. A star marks what is adsorbed. Each fragment is alone in its cell on a clean face, where a film that grows is crowded and rough. Energies are electronic, with no zero-point energy unless they say so. The slab is Co64, with its lowest 32 atoms held, in a cell of 0.85 nm² by 22.5 Å, with a dipole correction. Its k-mesh is 2×2 shifted for structures and 3×3 shifted for energies, which are extrapolated from a Gaussian smearing of 0.2 eV. Each energy had a search for lower electronic states. rev-vdW-DF2's also tested for a magnet, and the other methods have spin only where it found one. Wavenumbers are with the slab held still, so by the reduced mass the stretch of a bond to one of its atoms is too low, by up to about half where that atom is much the lighter. Reactants and products are each at their lowest found, and apart, from runs that aren't among those timed here. Atoms count as bonded within 1.22 times the sum of their covalent radii plus 0.1 Å, and hollows of different stacking aren't told apart.", "search": "The learned potential PET-MAD began 36 scans and 80 guesses with the bonds half made, and refined the lowest. Another learned potential climbed from 32 copies of the lowest tops. A second search began from a low pose of cyclo[C(CH3)(NCH3)N(CH3)SiH]* that DFT had relaxed. DFT tried 1 of the lowest paths, and a lower one may exist. Moves between sites and conformers are taken to be faster than the step. One calculator jumped between all these structures, which is the likely cause of any warning on its trajectory's energy.", "known_errors": ["Against 15 barriers of small molecules on Ru, Rh, Ir and NiAl, derived from measurements (three are those of functionals that match molecular beams, one of them RPBE), the mean absolute error was 0.41 eV (46% of the mean size) in rev-vdW-DF2, 0.50 (55%) in r²SCAN+rVV10, 0.35 (39%) in optB88-vdW and 0.16 (18%) in RPBE. On average rev-vdW-DF2 put the 7 from the gas 0.56 eV (77%) too low, the 5 splittings on the surface 0.29 eV (31%) too low and the 3 recombinations 0.28 eV (22%) too high. In rev-vdW-DF2, 29 differences between them of over 0.2 eV (0.87 on average) were 58% off, and 86% had the right sign. So rev-vdW-DF2 missed our pass mark (0.2 eV and 25%, with differences under 50% off and 85% right in sign). RPBE met it. Trends between faces are barely tested. No measured case had a halogen, a precursor or a large ligand, or was on Mo or a silicide.", "A random 162 steps were searched again on PET-MAD alone, about three times as hard and from another seed. In rev-vdW-DF2 its top was over 0.1 eV lower (about 14% of a typical barrier) in 24, and that much higher in 11. Only 10 of the lower ones were converged saddles that lead to the products, and those were at most 0.5 eV lower.", "As a test of the program alone, VASP made r²SCAN+rVV10 single points on the same structures for 1099 steps of smaller fragments without spin. Its barriers differed from our DFT code's by a mean 0.004 eV (0.6% of their mean size), and by at most 0.03."], "outcome": "On the lowest proposed path DFT couldn't converge this step's saddle, so the barrier is only an estimate, which may be too high or too low. The top is no stationary point: DFT relaxed it with its reacting coordinates held where PET-MAD's path was highest, and with springs on any other bond within the adsorbate that was about to part. ", "reaction_energy_eV": {"rev-vdW-DF2": 0.91, "r²SCAN+rVV10": 0.84, "optB88-vdW": 0.88, "RPBE": 1.03, "range": "0.19 eV, 21% of their mean size (0.07 eV without RPBE)", "signs": "agree"}, "in_rev-vdW-DF2": {"apart": {"cyclo[C(CH3)(NCH3)N(CH3)SiH]*": "N to 2 Co; C to 1 Co; Si to 3 Co; H to 1 Co", "SiHC(CH3)(NCH3)2*": "N to 2 Co (×2); Si to 3 Co; H to 1 Co"}, "at_the_top": {"bonds_to_the_slab_Å": {"N5–Co(s)": [1.99, 2.06], "Si11–Co(s)": [2.15, 2.25, 2.3], "H12–Co(s)": [1.61]}, "own_bonds_Å": {"C1–N5": 1.5, "N5–C6": 1.56, "C6–C7": 1.53, "C6–Si11": 2.37, "Si11–H12": 1.76, "C6–N13": 1.4, "N13–C14": 1.43}, "bader_charge_e": -0.23, "bader_charges_e": {"C1": 0.27, "N5": -0.93, "C6": 0.46, "C7": 0.02, "Si11": 0.78, "N13": -0.84, "C14": 0.33}, "work_function_eV": {"clean": 5.21, "with_it": 4.86}, "d_band_centre_of_the_bonded_atoms_when_clean_eV": -1.39, "moment_of_the_cell_μB": {"clean": 106.89, "with_it": 104.94}, "largest_move_of_a_slab_atom_Å": 0.2, "wavenumbers_cm-1": "167i 73 106 111 122 144 159 210 221 246 260 283 322 324 340 348 375 440 504 549 596 605 762 902 968 997 1011 1031 1049 1066 1105 1138 1330 1338 1359 1384 1388 1399 1409 1427 1431 1460 2644 2677 2850 2918 2938 2973 2992 2993 3017", "structure_Å": "C1 0.00 0.00 2.50; H2 0.92 0.05 1.86; H3 -0.16 -1.04 2.81; H4 0.26 0.60 3.39; N5 -1.17 0.59 1.77; C6 -2.19 0.98 2.88; C7 -1.78 2.29 3.56; H8 -0.84 2.15 4.13; H9 -2.56 2.60 4.27; H10 -1.60 3.10 2.83; Si11 -3.77 2.21 1.61; H12 -3.89 3.97 1.67; N13 -2.29 -0.05 3.82; C14 -2.65 -1.37 3.37; H15 -3.73 -1.39 3.11; H16 -2.48 -2.10 4.17; H17 -2.12 -1.72 2.44; Co(s) -1.59 -0.50 0.16; Co(s) -0.40 1.63 0.17; Co(s) -2.76 1.59 -0.19; Co(s) -4.03 3.84 0.07; Co(s) -5.32 1.60 0.03"}}, "doubts": ["Some of these results are doubtful; see the notes after them."], "notes_on_the_results": {"doubts": ["SiHC(CH3)(NCH3)2* changes the cell's moment by -2.0 μB in rev-vdW-DF2, but by -0.0 in r²SCAN+rVV10, so their magnetic states may differ."]}, "run_times": ["a search for a fragment's poses with the learned potential PET-MAD (81 atoms): 1,121 s on 16 vCPUs (Intel Xeon).", "a search for a step's saddles with the learned potential PET-MAD, 2 runs (81 atoms): 1,229 to 3,134 s each on 16 vCPUs (AMD EPYC).", "rev-vdW-DF2 search for a saddle and its ends in our DFT code, with the learned potential PET-MAD choosing the steps, 2 runs (81 atoms): 1,010 to 1,931 s each on 16 vCPUs (AMD EPYC).", "rev-vdW-DF2 relaxation of a slab in our DFT code (64 atoms): 82 s on 16 vCPUs (Intel Xeon).", "rev-vdW-DF2 single point on a slab in our DFT code, with a search for lower electronic states, 3 runs (64 to 81 atoms): 138 to 294 s each on 16 vCPUs (AMD EPYC, Intel Xeon).", "r²SCAN+rVV10 single point on a slab in our DFT code, with a search for lower electronic states, 2 runs (64 to 81 atoms): 241 to 484 s each on 16 vCPUs (AMD EPYC).", "optB88-vdW single point on a slab in our DFT code, with a search for lower electronic states, 2 runs (64 to 81 atoms): 277 to 344 s each on 16 vCPUs (Intel Xeon).", "RPBE single point on a slab in our DFT code, with a search for lower electronic states, 2 runs (64 to 81 atoms): 124 to 276 s each on 16 vCPUs (AMD EPYC, Intel Xeon).", "searches for saddles and their ends with a learned potential, and not DFT (81 atoms): 33 s on one shared H100.", "rev-vdW-DF2 force constants of an adsorbate by finite differences in our DFT code, 3 runs (81 atoms): 608 to 787 s each on 16 vCPUs (AMD EPYC)."]}